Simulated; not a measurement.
{"formula": "ZnGaAlTe3Se", "space_group": "P1", "property": "Seebeck coefficient against doping and temperature", "of": {"carriers": "electrons"}, "method": {"name": "Boltzmann equation at a constant relaxation time, on HSE06's bands with spin–orbit coupling, as our own script fitted them to its levels and r²SCAN's", "program": "The DFT code and BoltzTraP2 26.3.1", "known_error": "In our only tests with gaps over 1 eV in r²SCAN, on three oxides and TiCoSb, whose gaps reach 2.2 eV, it fell short of all 14 measured coefficients, typically by a third."}, "notes": ["BoltzTraP2 interpolated the bands from 549 k-points that symmetry leaves distinct, and misses further points near the edges by about 1 meV.", "Each mass is that of one parabolic band with as many electrons and the same conductivity or Seebeck coefficient.", "The values without an axis are for grains of all orientations side by side. In so low a symmetry the axes are the conductivity's principal ones, which are found anew at each doping and temperature.", "While one sign of carrier conducts, the coefficient depends on how the relaxation time changes with energy, and not on its length. The second set of values has scattering in proportion to the density of states, which in doped crystals missed measurements by more, nearly always falling short, and sometimes had the wrong sign.", "Doping only moves the Fermi level in the static crystal's bands, which is crude at 10²¹ per cm³. Phonon drag and polarons are left out, and whether the crystal can be so doped or so heated isn't calculated.", "The remaining notes are on the crystal's structure and ground state.", "The gap in r²SCAN+rVV10 is typically 20 to 30% too narrow, by our tests.", "With spin–orbit coupling a gap in r²SCAN+rVV10 is usually too narrow, so it needn't be nearer the real one than the gap without."], "caution": "Some of these results are doubtful; see the notes after them.", "structure": {"cell": {"a": 5.88, "b": 5.888, "c": 7.097, "alpha": 114.34, "beta": 113.47, "gamma": 90.9}, "sites": [["Zn", "1a", 0, 0, 0], ["Ga", "1a", 0.7545, 0.2795, 0.5137], ["Al", "1a", 0.5208, 0.5218, 0.9972], ["Te", "1a", 0.1401, 0.1224, 0.7361], ["Te", "1a", 0.3795, 0.8783, 0.2717], ["Te", "1a", 0.9107, 0.4169, 0.2707], ["Se", "1a", 0.6247, 0.6392, 0.7482]], "relaxed_in": "r²SCAN+rVV10", "starting_structure": "a calculated one from the Open Quantum Materials Database"}, "values": {"net_doping_per_cm3": [1e+18, 1e+19, 1e+20, 1e+21], "seebeck_coefficient_microvolt_per_K": {"300 K": [-385, -198, -85, -34], "600 K": [-506, -314, -159, -69], "900 K": [-592, -396, -221, -102]}, "seebeck_coefficient_with_scattering_by_density_of_states_microvolt_per_K": {"300 K": [-329, -144, -26, 7], "600 K": [-419, -226, -70, 4], "900 K": [-484, -288, -114, -10]}, "seebeck_coefficient_by_axis_microvolt_per_K": {"best conducting": {"300 K": [-383, -196, -84, -40], "600 K": [-503, -311, -157, -80], "900 K": [-588, -392, -222, -115]}, "second": {"300 K": [-386, -199, -86, -28], "600 K": [-510, -318, -164, -58], "900 K": [-599, -403, -224, -88]}, "third": {"300 K": [-387, -200, -85, -32], "600 K": [-506, -313, -155, -65], "900 K": [-587, -392, -216, -98]}}, "conductivity_over_relaxation_time_1e18_per_ohm_m_s": {"300 K": [0.064, 0.63, 5.6, 43], "600 K": [0.059, 0.58, 5.4, 41], "900 K": [0.053, 0.53, 5.0, 38]}, "conductivity_over_relaxation_time_by_axis_1e18_per_ohm_m_s": {"best conducting": {"300 K": [0.079, 0.77, 6.6, 54], "600 K": [0.071, 0.7, 6.4, 52], "900 K": [0.063, 0.63, 5.9, 49]}, "second": {"300 K": [0.068, 0.67, 6.0, 48], "600 K": [0.063, 0.63, 5.9, 44], "900 K": [0.059, 0.59, 5.6, 40]}, "third": {"300 K": [0.045, 0.45, 4.1, 28], "600 K": [0.042, 0.42, 3.9, 27], "900 K": [0.038, 0.37, 3.5, 25]}}, "undoped_seebeck_coefficient_microvolt_per_K": {"900 K": -174}, "undoped_seebeck_coefficient_with_scattering_by_density_of_states_microvolt_per_K": {"900 K": -441}, "undoped_seebeck_coefficient_by_axis_microvolt_per_K": {"best conducting": {"900 K": -81}, "second": {"900 K": -117}, "third": {"900 K": -484}}, "undoped_conductivity_over_relaxation_time_1e18_per_ohm_m_s": {"900 K": 2.9e-05}, "undoped_conductivity_over_relaxation_time_by_axis_1e18_per_ohm_m_s": {"best conducting": {"900 K": 3.7e-05}, "second": {"900 K": 3.4e-05}, "third": {"900 K": 1.7e-05}}, "undoped_carriers_of_each_sign_per_cm3": {"900 K": 320000000000000.0}, "fermi_level_above_the_conduction_band_bottom_eV": {"300 K": [-0.05, 0.02, 0.15, 0.43], "600 K": [-0.16, -0.04, 0.13, 0.41], "900 K": [-0.31, -0.13, 0.08, 0.38]}, "conductivity_mass_in_electron_masses": {"300 K": [0.44, 0.45, 0.5, 0.65], "600 K": [0.48, 0.49, 0.52, 0.69], "900 K": [0.53, 0.53, 0.56, 0.74]}, "seebeck_mass_in_electron_masses": {"300 K": [0.43, 0.44, 0.64, 1.1], "600 K": [0.55, 0.57, 0.72, 1.2], "900 K": [0.71, 0.73, 0.83, 1.2]}, "highest_power_factor_over_relaxation_time_1e10_W_per_m_K2_s": {"300 K": 5.3, "600 K": 19, "900 K": 40}, "doping_at_that_power_factor_per_cm3": {"300 K": 4e+20, "600 K": 1e+21, "900 K": 1e+21}, "seebeck_coefficient_at_that_power_factor_microvolt_per_K": {"300 K": -50, "600 K": -69, "900 K": -102}, "with_a_coefficient_of_at_least_100_microvolt_per_K": {"highest_power_factor_over_relaxation_time_1e10_W_per_m_K2_s": {"300 K": 3.3, "600 K": 19}, "doping_at_that_power_factor_per_cm3": {"300 K": 6e+19, "600 K": 4e+20}, "seebeck_coefficient_at_that_power_factor_microvolt_per_K": {"300 K": -100, "600 K": -101}}, "gap_of_these_bands_eV": 1.91}, "ground_state": {"method": "r²SCAN+rVV10", "program": "dft", "energy_above_hull_meV_per_atom": 27, "magnetic_order": "none"}, "notes_on_the_results": {"notes": ["The bands are r²SCAN's, corrected by a fit to HSE06's own levels at 45 k-points. Near the edges the fit misses a point that is left out of it by about 5 meV, on average.", "The bands have a gap of 1.91 eV, against a gap of 1.50 eV in r²SCAN with spin–orbit coupling.", "Within 0.3 eV of their bottom, the conduction bands have minima at the zone-boundary point k = (0, 0, 0.5) (one valley), at the zone-boundary point k = (0.5, −0.5, 0) (one valley, 0.13 eV higher), at the zone-boundary point k = (0.5, 0.5, −0.5) (one valley, 0.18 eV higher) and at Γ (one valley, 0.29 eV higher). Here k is in the reciprocal axes of the conventional cell. Valleys with a barrier of under 15 meV between them count as one.", "The undoped values hang on the gap, and the coefficient above all on the assumption that electrons and holes have the same relaxation time. At 900 K they hold only for a perfect crystal, since a real one's defects can outnumber so few carriers. At 900 K the coefficient can be tens of μV/K off, since the sums count no state over 18 kT from the Fermi level. At 300 and 600 K the gap is too wide for the sums to give them.", "The highest power factor is sought among the dopings of 10¹⁷ to 10²¹ per cm³ that give the coefficient the carriers' own sign, and leave the Fermi level within 0.5 eV of the gap. At 600 and 900 K it is still rising at one of those limits. At 300 and 600 K its coefficient is under 100 μV/K in size, so the carriers' own conduction of heat would leave a poor thermoelectric."]}, "run_times": {"this_property": ["r²SCAN single point (7 atoms, 4×4×4 k-mesh): 15 s on 4 vCPUs (AMD EPYC).", "r²SCAN single point (7 atoms, 240 k-points): 15 s on 16 vCPUs (AMD EPYC).", "r²SCAN single point with band energies (7 atoms, 4×4×4 k-mesh, bands at 196 k-points): 14 s on 16 vCPUs (AMD EPYC).", "r²SCAN single point with band energies (7 atoms, 4×4×4 k-mesh, bands at 36 k-points): 26 s on 4 vCPUs (AMD EPYC).", "r²SCAN+SOC single point with band energies, 7 runs (7 atoms, 4×4×4 k-mesh): from 13 s (bands at 35 k-points) to 40 s (bands at 140 k-points) on 16 vCPUs, summing to 2.9 min.", "Gaussian-process model of a hybrid's correction to the bands, 3 runs: 2 to 3 s each on 4 vCPUs (Intel Xeon), summing to 7 s.", "HSE06+SOC single point with band energies, 2 runs (7 atoms, 3×3×3 k-mesh, light settings): 74 s (bands at 13 k-points) and 2.9 min (bands at 18 k-points) on 16 vCPUs.", "BoltzTraP2, band interpolation and Boltzmann transport (7 atoms, 16 bands, 549 irreducible k-points): 11 s on 4 vCPUs (Intel Xeon).", "BoltzTraP2, band interpolation and search for valleys (7 atoms, 16 bands, 549 irreducible k-points): 6 s on 4 vCPUs (Intel Xeon).", "Together these used 2.1 vCPU-hours."]}}